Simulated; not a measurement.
{"formula": "Zr5Ni2Ir", "space_group": "I4/mcm", "property": "Bader charges", "method": {"name": "r²SCAN, with Bader's analysis of the density", "program": "our DFT code", "known_error": "In our tests on over 100 crystals, our DFT code's and VASP's mean charges of an element differed by 0.01 e in the median, and by about 0.3 e at most, in perchlorates, where our DFT code's match a calculation with all the electrons."}, "notes": ["Sites are numbered by element in the order of the structure's list, and are given only where an element's atoms differ by 0.05 e or more.", "A Bader charge is not an oxidation state: in a salt it's usually smaller, and in an alloy it also counts how the atoms share the space.", "Our own script averages the atoms' charges, and gives any maximum of the density on a bond between two like atoms of a non-metal or metalloid to those atoms.", "Electrons between the atoms, as in an electride, count as an atom's unless the density has a maximum there.", "The values leave out spin–orbit coupling."], "structure": {"cell": {"a": 6.542, "c": 13.947}, "sites": [["Zr", "4c", 0, 0, 0], ["Zr", "16l", 0.1707, 0.6707, 0.1496], ["Ni", "8h", 0.372, 0.872, 0], ["Ir", "4a", 0, 0, 0.25]], "relaxed_in": "r²SCAN", "starting_structure": "a calculated one from the Alexandria database"}, "values": {"mean_charges_e": {"Zr": 1.24, "Ni": -1.61, "Ir": -2.99}, "charges_of_unlike_sites_e": {"Zr1": 1.15, "Zr2": 1.26}, "mean_basin_volumes_Å3": {"Zr": 16.0, "Ni": 19.3, "Ir": 30.5}}, "ground_state": {"method": "r²SCAN", "program": "our DFT code", "energy_above_hull_meV_per_atom": 33, "magnetic_order": "none"}, "run_times": {"this_property": ["Our DFT code, r²SCAN single point with Bader charges (16 atoms, 288 k-points): 32 s on 4 vCPUs (AMD EPYC)."]}}